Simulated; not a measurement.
{"material": "amorphous TiO₂", "defect": "interstitial F", "method": "These results are calculated by density functional theory, in the hybrid HSE06 unless a key names another functional. The film is modelled by 6 periodic cells, with no surface, which were chosen from 8 for a low energy and a wide gap. First the learned potential PET-MAD-S 1.6 quenched them from the melt at about 50 K/ps, with springs to keep hot anions from pairing. r²SCAN then aged each by keeping whichever of over 100 local disturbances lowered it, and r²SCAN+rVV10 relaxed it to zero stress. Plain r²SCAN then relaxed its atoms once more. Each site is a random hollow of a cell. The film only relaxes about the defect, and isn't melted or annealed with it, so an impurity that was there during growth may be bonded otherwise. The search can move the defect by a bond or more, and to another place at each charge. Our plane-wave PAW DFT code relaxed each charge at fixed volume and spin, first in r²SCAN (500 eV) from distorted starts and from the neighbouring charges' structures, and then in HSE06 (450 eV) from the best of those, at Γ. Spin–orbit coupling and zero-point motion are left out. Charged cells have Kumagai and Oba's correction, and vertical levels that of Gake et al., both in our own code, with the film's dielectric constants from perturbation theory in r²SCAN, at Γ in one to three of its cells.", "known_error": "In our tests, mostly on vacancies, H and main-group guests in oxides and nitrides, a site's thermodynamic level in HSE06 moved by 0.05 eV in VASP at the same structures (root mean square), by 0.2 in a cell four times as large, and by 0.2 with 60% more starts, which moved a mean of six sites by 0.1. Most hardly moved, and a few by 1 eV or more. Those starts moved HSE06's vertical levels by 0.4 eV, and formation energies in both HSE06 and r²SCAN by 0.2, apart from two sites in Si₃N₄. Where we compared them, HSE06's gaps of such cells lay from about 1.5 eV under measured ones (SiO₂ and AlN) to about 1 over (Nb₂O₅), so whether a level near an edge is in a real film's gap isn't settled.", "check_against_measurements": "In HSE06, eleven vertical levels in amorphous oxides were 0.9 eV from measured absorption, photoemission and detrapping energies (root mean square), which misses our bar of 0.6, though an absorption also has the attraction that these leave out. The error in a change was 1.2 eV, against 2.1 for predicting none. HSE06's thermodynamic levels in two silicate glasses failed against redox potentials in melts: under 80% of pairs were in order, and changes were worse than predicting none. A melt compensates each charge and these cells don't, and the errors follow the defect's charge, by about 1 eV for each unit.", "definitions": "A level is the Fermi level at which two relaxed charges are equal in energy, whatever barrier lies between them. A vertical level keeps the atoms of its first charge, and has no attraction between electron and hole. Each method's edges are its own highest filled and lowest empty levels of the same cell with nothing added. They can be tail states, and they and the film's own traps can lie on the miscoordinated atoms that a fast quench leaves. U is the level at which a charge gains an electron less that at which it loses one. It is given only at sites where every carrier is on or beside the defect, so its mean needn't be the difference of the mean levels. A carrier counts as spread if under about half of it lies in a sphere of 15 atoms' volume. So small a cell can't hold a shallow, hydrogen-like state. A state with no unpaired electron is spin-restricted. Each method has its own state of each charge, which is the lowest that it found, except that one with a spread carrier has to be 0.7 eV lower to count, and one with a carrier trapped elsewhere 0.5 eV. Charges that weren't tried can be lower, as the film itself can trap further carriers. A bond is any contact within 0.45 Å of the covalent radii's sum that no third atom bridges at over 80°. Formation energies have the Fermi level at the method's own valence edge, and exchange atoms with F₂ molecules. They leave out what the glass itself gained, where undoing the defect shows a gain. An atom's spin or share is that in its Voronoi cell.", "charges_tried": ["0", "−1"], "site": "5 of 6", "place_angstrom": [0.92, 9.9, 8.46], "the_host_cells_atoms_by_number_of_bonds_in_r2scan": {"O": {"2": 16, "3": 49, "4": 7}, "Ti": {"5": 12, "6": 21, "7": 3}}, "structure_before_relaxing_made_from_the_r2scan_host": {"lattice_angstrom": [[10.598, 0.088, -0.123], [0.089, 10.547, -0.091], [-0.128, -0.089, 11.126]], "positions_angstrom": {"O1": [3.13, 9.48, 5.54], "O2": [3.75, 8.34, 9.42], "O3": [0.63, 1.91, 8.08], "O4": [7.34, 2.26, 3.4], "O5": [7.53, 2.37, 9.15], "O6": [6.27, 10.16, 5.37], "O7": [8.81, 9.53, 0.02], "O8": [8.12, 7.13, 4.63], "O9": [8.92, 0.26, 5.01], "O10": [9.63, 1.46, 10.42], "O11": [5.44, 4.07, 9.72], "O12": [1.95, 5.38, 2.14], "O13": [6.67, 7.08, 6.96], "O14": [5.39, 8.2, 3.67], "O15": [3.64, 4.04, 0.66], "O16": [0.79, 0.66, 3.8], "O17": [9.02, 5.43, 6.49], "O18": [6.1, 1.52, 6.97], "O19": [10.34, 7.64, 5.94], "O20": [7.91, 5.31, 10.35], "O21": [2.17, 3.1, 3.22], "O22": [5.11, 6.12, 11.08], "O23": [2.23, 6.89, 5.01], "O24": [5.13, 3.42, 3.04], "O25": [3.52, 4.98, 4.67], "O26": [7.21, 5.79, 2.03], "O27": [8.35, 9.03, 6.47], "O28": [0.64, 10.0, 6.58], "O29": [6.01, 10.56, 2.42], "O30": [3.5, 0.93, 7.66], "O31": [9.66, 4.08, 8.82], "O32": [0.9, 4.98, 6.38], "O33": [2.56, 6.31, 10.87], "O34": [4.18, 6.16, 2.51], "O35": [1.37, 2.35, 0.89], "O36": [4.38, 1.67, 1.07], "O37": [5.25, 1.43, 9.38], "O38": [9.12, 7.21, 8.45], "O39": [0.69, 5.95, 9.11], "O40": [3.6, 5.98, 8.48], "O41": [7.16, 1.04, 0.64], "O42": [3.0, 0.09, 2.86], "O43": [9.89, 7.13, 0.0], "O44": [0.43, 8.78, 4.14], "O45": [6.05, 5.76, 4.3], "O46": [0.76, 10.27, 1.14], "O47": [2.78, 3.23, 9.5], "O48": [1.81, 7.35, 7.38], "O49": [5.58, 9.85, 10.35], "O50": [8.08, 4.43, 4.51], "O51": [7.53, 10.13, 8.44], "O52": [6.28, 7.63, 9.26], "O53": [3.29, 3.84, 7.0], "O54": [4.33, 6.8, 6.23], "O55": [10.52, 4.6, 0.42], "O56": [8.95, 1.49, 7.19], "O57": [2.75, 0.55, 10.2], "O58": [6.61, 8.27, 1.22], "O59": [4.0, 8.55, 0.94], "O60": [9.91, 2.73, 2.27], "O61": [2.97, 8.24, 3.13], "O62": [1.12, 8.0, 1.58], "O63": [0.93, 8.61, 9.83], "O64": [8.27, 8.79, 3.0], "O65": [1.73, 1.91, 5.9], "O66": [6.5, 4.29, 7.0], "O67": [9.08, 0.44, 2.24], "O68": [4.9, 9.3, 7.54], "O69": [9.97, 2.68, 5.0], "O70": [6.81, 3.5, 1.24], "O71": [4.1, 1.34, 4.84], "O72": [-0.13, 4.94, 3.57], "Ti73": [7.53, 0.26, 6.55], "Ti74": [-0.62, 4.42, 5.19], "Ti75": [2.81, 5.58, 6.51], "Ti76": [0.62, 4.04, 2.14], "Ti77": [2.39, 1.54, 4.17], "Ti78": [2.83, 2.16, 11.14], "Ti79": [10.36, 1.41, 0.96], "Ti80": [6.63, 4.93, 0.08], "Ti81": [4.56, 0.14, 6.1], "Ti82": [7.0, 7.32, 3.13], "Ti83": [5.91, 1.85, 1.92], "Ti84": [4.88, 7.5, 7.9], "Ti85": [9.0, 1.65, 3.63], "Ti86": [9.2, 8.66, 4.8], "Ti87": [9.77, 5.48, 10.18], "Ti88": [9.52, 2.36, 8.8], "Ti89": [4.16, 10.36, 9.14], "Ti90": [2.43, 2.4, 7.66], "Ti91": [1.58, 8.54, 5.8], "Ti92": [3.72, 4.79, 10.17], "Ti93": [6.8, 0.66, 9.95], "Ti94": [6.84, 4.29, 3.14], "Ti95": [7.78, 9.87, 1.47], "Ti96": [1.46, 9.57, 2.8], "Ti97": [2.67, 6.98, 1.54], "Ti98": [10.57, 8.75, 0.02], "Ti99": [10.46, 6.39, 7.28], "Ti100": [7.19, 5.58, 5.88], "Ti101": [4.5, 9.42, 2.48], "Ti102": [0.01, 1.09, 6.36], "Ti103": [2.07, 7.3, 9.3], "Ti104": [7.72, 8.19, 8.07], "Ti105": [3.97, 6.92, 4.31], "Ti106": [6.11, 2.94, 8.19], "Ti107": [3.55, 4.41, 2.94], "Ti108": [5.35, 7.99, 10.91], "F109": [0.92, 9.9, 8.46]}}, "gap_in_hse06_ev": 4.22, "gap_in_r2scan_ev": 2.98, "levels": [{"charges": "0/−1", "above_valence_edge_in_hse06_ev": 0.95, "below_conduction_edge_in_hse06_ev": 3.27, "above_valence_edge_in_r2scan_ev": 0.24, "notes_on_hse06": ["Here the spin changes on the atoms beside the F, and hardly on the F itself."]}], "vertical_levels": [{"from_charge": "0", "to_charge": "−1", "above_valence_edge_in_hse06_ev": 2.77, "below_conduction_edge_in_hse06_ev": 1.45}], "states_in_hse06": [{"charge": "0", "unpaired_electrons": 1, "carriers": "on or beside the defect", "lowest_of_the_charges_tried_at_fermi_levels": "below 0.95 eV", "formation_energy_in_hse06_ev": -0.49, "formation_energy_in_r2scan_ev": -0.87, "bonds_of_the_added_F": "Ti at 2.02, Ti at 2.30, Ti at 2.47 Å", "atoms_with_most_spin": [{"atom": "O1", "spin": 0.9, "from_the_added_atom_angstrom": 2.5, "bonds": "Ti at 2.07, Ti at 2.26 Å"}], "unpaired_electrons_tried_in_either_method": [1], "starts": {"HSE06": 1, "r²SCAN": 14}, "largest_force_ev_per_angstrom": 0.025, "relaxed_positions_of_atoms_that_moved_over_0.15_angstrom": {"O1": [3.36, 9.46, 5.52], "O23": [2.22, 7.02, 5.11], "O28": [0.54, 10.04, 6.39], "O48": [1.69, 6.96, 7.42], "Ti81": [4.74, 0.27, 6.14], "Ti91": [1.45, 8.42, 6.14], "Ti99": [10.45, 6.23, 7.37], "F109": [2.32, 9.12, 7.82]}}, {"charge": "−1", "unpaired_electrons": 0, "lowest_of_the_charges_tried_at_fermi_levels": "above 0.95 eV", "formation_energy_in_hse06_ev": 0.46, "formation_energy_in_r2scan_ev": -0.62, "correction_included_in_hse06_ev": -0.04, "bonds_of_the_added_F": "Ti at 1.95, Ti at 2.25 Å", "unpaired_electrons_tried_in_either_method": [0], "starts": {"HSE06": 1, "r²SCAN": 8}, "largest_force_ev_per_angstrom": 0.037, "relaxed_positions_of_atoms_that_moved_over_0.15_angstrom": {"O2": [3.87, 8.18, 9.51], "O28": [0.51, 10.01, 6.46], "O63": [0.84, 8.51, 9.97], "Ti89": [3.94, 10.24, 9.07], "Ti93": [6.64, 0.62, 9.91], "Ti98": [10.52, 8.66, 0.16], "F109": [2.36, 9.42, 8.26]}}]}